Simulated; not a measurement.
{"formula": "Hg2ZnSe3", "space_group": "Cc", "property": "point defect", "of": {"defect": "Hg vacancy", "site": ["Hg", "4a", 0, 0.0847, 0]}, "method": {"name": "r²SCAN+rVV10 supercell at one k-point, searched from several starting structures in PBEsol, corrected for its size, and set against HSE06's band edges", "program": "VASP 6.6.1, with our DFT code for the band edges and the permittivity, and pydefect 0.10.1 for the correction", "known_error": "This sort of defect wasn't checked systematically, but donors' levels deeper than 0.1 eV were 0.4 eV from measured ones on average, and anion vacancies' 0.6 eV; formation energies were 0.5 eV off for Schottky and Frenkel pairs, nearly all in halides, and a like calculation of neutral oxygen vacancies was 0.8 eV off; those tests had no host whose gap r²SCAN closes."}, "caution": "Some of these results are doubtful; see the notes after them.", "values": {"host_band_gap_eV": 0.57, "stable_charges": [2, 0, -2], "further_charges_may_be_stable": true, "transition_levels": [{"charges": "+2/0", "above_valence_band_eV": 0.02, "below_conduction_band_eV": 0.56}, {"charges": "0/-2", "above_valence_band_eV": 0.27, "below_conduction_band_eV": 0.31}], "formation_energy_with_fermi_level_at_valence_band_top_eV": {"+2": 1.47, "0": 1.51, "-2": 2.04}, "formation_energy_with_fermi_level_in_mid_gap_eV": 1.47, "growth_for_these_energies": {"favours_the_defect": "most", "chemical_potentials_from_elements_at_0_K_eV": {"Hg": -0.51}, "in_equilibrium_with": ["the phases into which the crystal would decompose, in its place", "elemental Se", "solid HgSe from the Materials Project"]}, "opposite_growth": {"chemical_potentials_from_elements_at_0_K_eV": {"Hg": 0.0}, "in_equilibrium_with": ["the phases into which the crystal would decompose, in its place", "elemental Hg"], "adds_to_formation_energy_eV": 0.51}}, "structure": {"cell": {"a": 7.29, "b": 12.711, "c": 7.276, "beta": 109.05}, "sites": [["Hg", "4a", 0, 0.0847, 0], ["Hg", "4a", 0.0058, 0.2569, 0.5009], ["Zn", "4a", 0.0007, 0.4203, -0.0008], ["Se", "4a", 0.1147, 0.4287, 0.3566], ["Se", "4a", 0.1213, 0.2623, 0.8863], ["Se", "4a", 0.1468, 0.0852, 0.3861]], "relaxed_in": "r²SCAN+rVV10", "starting_structure": "a calculated one from the Alexandria database"}, "ground_state": {"method": "r²SCAN+rVV10", "program": "our DFT code", "energy_above_hull_meV_per_atom": 23, "magnetic_order": "none"}, "notes_on_the_results": {"notes": ["Charges from +2 to −2 were calculated, in a supercell of 48 atoms whose images lie 11.1 Å apart. There, at one mean-value k-point, away from Γ, VASP relaxed 33 defect structures with PBEsol, and then, with r²SCAN+rVV10, the best at each charge that the defect held. A relaxation stops, often at its first step in the second functional, once it is predicted to gain under 4 meV more in the first or 8 meV in the second, and that gain is counted. One that runs out of steps may have up to 50 meV left. The size correction (after Kumagai and Oba) uses a static permittivity taken as 16.5 to 17.7 by axis. In our DFT code's perturbation theory with r²SCAN a polar vibration is too near zero in frequency to fix the permittivity, and that vibration is taken as real and very soft. That functional gives this crystal a direct gap of only 0.08 eV, so the permittivity is a rough one, from a coarse k-mesh that avoids the points of high symmetry. Of two sites it is on the one that is lowest at a charge of −2, by 0.02 eV in PBEsol. Its other charges were started only there, and on another site its levels may differ.", "Aligned by the mean electrostatic potential, HSE06's valence-band top lies 0.26 eV below r²SCAN+rVV10's, and its conduction-band bottom 0.28 eV above r²SCAN+rVV10's, whose gap is 0.04 eV with the supercell's settings. Since its bands meet or nearly do, r²SCAN+rVV10's edges needn't be the same states as HSE06's, so whatever rests on them is rough. Spin–orbit coupling is left out, and may narrow that gap by up to a few tenths of an eV. Unless it is said below, a deep level stays put while those edges move, so its depth changes by that edge's shift.", "The level (+2/0) takes more than one electron at once, and there the charge +1 lies at most 0.02 eV higher (which is what a free hole adds to the charge of 0), so the size of any negative U isn't known. The level (0/−2) takes more than one electron at once (negative U), and there the charge −1 lies 0.21 eV higher by a hydrogen-like estimate.", "At a charge of −2, its 4 nearest Se (at first 2.66 Å away) move about 0.3 Å inwards. At a charge of 0, its 4 nearest Se (at first 2.66 Å away) move by 0.2 to 0.7 Å inwards, and two Se have formed a bond of 2.42 Å. At a charge of +2, one Se atom nearby moves 3.2 Å, into the empty site, and then has 3 Se at 2.45 to 2.76 Å.", "These energies put the crystal 23 meV per atom above its competing phases of other formulas, which is within the functional's error, so it is taken as level with them, which narrows the chemical potentials' range or fixes them.", "At a charge of 0 or above, the vacancy's holes can bond the anions around it in many ways. So further starting structures brought those anions together, or moved one towards the empty site. The most promising new structures, if any, were also relaxed in r²SCAN+rVV10, and count where it finds them clearly lower. A still lower one isn't ruled out. That near the valence-band top, and at so high a charge, (+2/0) may not lie in the gap at all, given the error of the correction for the cell's size.", "The level (+2/0) lies inside r²SCAN's own valence band, and would leave the gap if it moved with that edge to HSE06's. At a charge of +2 it has in effect become Se on Hg's site beside a vacancy of Se. No barrier to that change was calculated, so a plain vacancy may persist, with other levels. Only the nearest neighbours are listed, so longer bonds may be left out.", "The remaining notes are on the crystal's structure and ground state.", "The ground state's bands, in r²SCAN+rVV10, touch or overlap only slightly, and that functional can close a real gap."]}, "run_times": {"this_property": ["Our DFT code, r²SCAN single point (12 atoms, 36 k-points): 20 s on 4 vCPUs (AMD EPYC).", "Our DFT code, r²SCAN single point (12 atoms, 288 k-points): 24 s on 16 vCPUs (AMD EPYC).", "Our DFT code, r²SCAN single point with band energies, 2 runs (12 atoms, 160 k-points): 17 s (bands at 5 k-points) and 43 s (bands at 241 k-points) on 16 vCPUs (AMD EPYC).", "Our DFT code, r²SCAN single point with band energies (12 atoms, 4×4×4 k-mesh, bands at 4 k-points): 22 s on 4 vCPUs (AMD EPYC).", "Our DFT code, HSE06 single point (12 atoms, 60 k-points): 3.6 min on 16 vCPUs (AMD EPYC).", "Our DFT code, HSE06 single point with band energies (12 atoms, 60 k-points, bands at 5 k-points): 4.9 min on 16 vCPUs (AMD EPYC).", "Our DFT code, r²SCAN DFPT permittivity and Born charges with their ground state (12 atoms, 3×3×3 k-mesh): 3.0 min on 16 vCPUs (AMD EPYC).", "Our DFT code, r²SCAN DFPT Γ-point phonons with their ground state (12 atoms, 3×3×3 k-mesh): 22 min on 16 vCPUs (AMD EPYC).", "pydefect, finite-size charge corrections, 23 runs: 2 to 4 s each on 4 vCPUs (AMD EPYC), summing to 64 s.", "Its runs, timed or not, include those on the perfect crystal, and any on an element, but not those behind its hull of competing phases."]}}